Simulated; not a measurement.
{"film": "amorphous TiSi₂O₆", "guest": "Mn", "method": "Plane-wave PAW DFT in our DFT code, at Γ, in fixed periodic cells with one added atom of the guest. Many starts were proposed by a learned potential, and r²SCAN found every structure here, with a cutoff of 330 eV, coarse grids and a held total spin. Energies are single points at those structures, with a free spin and the program's search for lower electronic states, in r²SCAN, r²SCAN+rVV10 and PBEsol at 570 eV, and in HSE06 and DD-PBE0 at 510 eV. (The cutoffs are smooth, and the program's warnings quote their upper ends, 10% higher.) Another method may prefer another site, spin or path than r²SCAN's. DD-PBE0 is PBE0 with 1/ε∞ of exact exchange, here 0.37. A full shell with a wide gap was tested for a magnetic state only in r²SCAN. There is no spin–orbit coupling, and no thermal or zero-point term. A cell's highest filled and lowest empty Kohn–Sham levels are given where they lie at the guest, shifted for its images, which can put them outside the gap.", "cells": "The film is modelled by 5 periodic cells, with no surface, which were chosen from 8 for a low energy and a wide gap. They were quenched from the melt, with springs to keep hot anions from pairing: 3 by the learned potential NEP89, under 1 GPa, at a median of about 10 K/ps and 2 by the learned potential PET-MAD-S 1.6 at a median of about 300 K/ps. The learned potential PET-MAD-S 1.6 then annealed each briefly and kept whichever of 210 or more local disturbances lowered it, and r²SCAN+rVV10 relaxed it to zero stress. This record uses 2 of them.", "check_against_measurements": "We found no measured energy of solution or charge level to check these against. Ten ions' bonds in silica, two silicate glasses and As₂Se₃ were a mean of 3.7% from those in X-ray absorption, and mostly too long, which missed our mark of 3%. The measured ions have compensating charges nearby, which these lack, and six are in a glass of another composition.", "known_errors": "Cells scatter by a median 0.14 eV, and in 10 trials another seed's first search moved the stablest energy by a mean of 0.15 eV (each about 6% of a typical one), and at worst by 0.65 eV. In cells four times as large, 9 energies at charge +1 moved by a mean of 0.02 eV (about 1%), 16 at +2 by 0.10 eV (2%), and 10 at higher charges by 0.25 eV (5%), and at worst by 0.53 eV. About a tenth of charged sites have a potential that is centred away from the guest, and can be further off. VASP's r²SCAN, at the same structures, differed from 21 energies of solution by a mean of 0.04 eV (1.5%). A search twice as hard found a site over 0.1 eV lower for 16 of 81 charges, and ended that much higher for 3. Real films have rarer and deeper sites, and other defects, than a few small cells do, and their density may differ.", "film_alone": {"atoms_in_a_cell": {"O": 72, "Si": 24, "Ti": 12}, "density_g_per_cm3": 2.47, "r²SCAN_permittivity_at_Γ_as_a_median_of_three_cells": {"static": 5.7, "optical": 2.7}, "gap_at_Γ_eV": {"r²SCAN": 3.78, "r²SCAN+rVV10": 3.78, "PBEsol": 3.38, "HSE06": 5.08, "DD-PBE0": 7.1}}, "definitions": "An energy of solution is that of moving one atom from its own crystal (Mn started in its antiferromagnetic tetragonal (γ) form, which in r²SCAN and r²SCAN+rVV10 slides to bcc, relaxed in each semilocal method on a dense mesh), or from the vacuum, to the lowest site found in a cell. Any electrons go to or from the middle of that method's gap. A real contact sets another Fermi level, and each eV higher adds the charge × 1 eV, so a negative energy needn't mean that the metal dissolves. A charge is the whole cell's, and needn't be the guest's oxidation state. Its images are corrected by Kumagai and Oba's scheme. Charges from 0 to +3 were tried. A learned potential relaxed over 100 starts in a cell, in its voids and its bonds, and at each charge r²SCAN relaxed the lowest few and some others. In cell 1 r²SCAN also started from low sites found there for Mo, Ni and Co. In cell 2 r²SCAN also started from low sites found there for Ir, Co and Ni. The guest replaces no atom, so a slow reaction with the film could end lower. A charge has values only if r²SCAN leaves no loose electron, hole or spin in the film in at least half of the cells, though the film's own bonds may take up or give a pair of electrons. A level under 0 or over the gap lies in a band. Two of the film's atoms count as bonded up to 0.33 Å over their covalent radii's sum, unless both are Si, Ge, B or P and they share two or more N, O or C neighbours. A bond is listed as broken or made only if their distance also changes by over 0.5 Å, and a metal's contacts with metals, Si or Ge aren't listed.", "stablest_charge_at_mid-gap": {"r²SCAN": "+2", "r²SCAN+rVV10": "+2", "PBEsol": "+2", "HSE06": "+2", "DD-PBE0": "+2"}, "its_mean_energy_of_solution_eV": {"from_its_crystal": {"r²SCAN": -1.74, "r²SCAN+rVV10": -1.81, "PBEsol": -0.32}, "from_the_free_atom": {"r²SCAN": -4.96, "r²SCAN+rVV10": -5.26, "PBEsol": -4.87, "HSE06": -4.71, "DD-PBE0": -5.08}}, "references'_moments_μB": {"the_free_atom": 5.0, "an_atom_of_its_crystal": {"r²SCAN": 3.7, "r²SCAN+rVV10": 3.7, "PBEsol": 0.9}}, "mean_charge_levels_over_the_valence_edge_eV": {"r²SCAN": {"+3/+2": 0.34}, "r²SCAN+rVV10": {"+3/+2": 0.38}, "PBEsol": {"+3/+2": 0.58}, "HSE06": {"+3/+2": 0.58}, "DD-PBE0": {"+3/+2": 1.35}}, "methods_agree_on": {"the_stablest_charge": true, "the_sign_from_its_crystal": true, "the_sign_from_the_free_atom": true}, "by_charge": {"+2": {"mean_from_its_crystal_eV": {"r²SCAN": -1.74, "r²SCAN+rVV10": -1.81, "PBEsol": -0.32}, "mean_from_the_free_atom_eV": {"r²SCAN": -4.96, "r²SCAN+rVV10": -5.26, "PBEsol": -4.87, "HSE06": -4.71, "DD-PBE0": -5.08}, "r²SCAN_lowest_sites": {"cell 1": {"from_its_crystal_eV": -1.93, "charge_correction_in_that_eV": 0.82, "film's_bonds_changed": {"broken": {"Ti–O": 2}, "made": {"Ti–O": 4}}, "neighbours_Å": "O 1.92, O 2.09, O 2.18, O 2.26", "guest's_Bader_charge_e": 1.54, "cell's_moment_μB": 5.0, "guest's_Hirshfeld_moment_μB": 4.58, "highest_filled_level": {"over_the_film's_valence_edge_eV": 0.37, "share_on_the_guest": 0.64}, "atoms_within_3.6_Å_of_the_guest_xyz": "O -1.68 -0.92 -0.15; O 1.52 0.78 1.21; O 0.94 -0.56 -1.88; O 0.41 -1.26 1.84; O 0.56 -2.79 -0.58; O -1.89 1.87 -1.19; Si 1.26 -0.16 2.75; Si 0.59 -2.16 -2.05; Ti 0.31 -3.03 1.22; Si -3.16 -0.86 0.44; O 1.34 2.12 -2.41; Si 2.62 2.03 1.18; Si -2.89 2.07 0.12; O -1.98 2.67 1.34"}, "cell 2": {"from_its_crystal_eV": -1.54, "charge_correction_in_that_eV": 1.14, "film's_bonds_changed": "none", "neighbours_Å": "O 1.94, O 2.10, O 2.21, O 2.24, O 2.57", "guest's_Bader_charge_e": 1.55, "cell's_moment_μB": 5.0, "guest's_Hirshfeld_moment_μB": 4.6, "highest_filled_level": {"over_the_film's_valence_edge_eV": -0.56, "share_on_the_guest": 0.66}, "atoms_within_3.6_Å_of_the_guest_xyz": "O -1.19 0.10 1.52; O 1.15 -0.88 -1.53; O -0.82 1.64 -1.25; O 1.57 1.57 -0.33; O 2.04 -0.02 1.56; Si 0.70 2.16 -1.61; O 1.78 -2.36 0.56; Si 2.48 1.46 1.04; O -0.60 2.71 1.41; Si 2.32 -1.92 -0.90; Si -2.14 -0.87 2.46; Si 2.27 -1.61 1.94; Si 1.41 -0.23 -3.09; Ti -2.08 1.84 2.00; O 1.18 1.36 -2.92"}}}, "+3": {"mean_from_its_crystal_eV": {"r²SCAN": -0.19, "r²SCAN+rVV10": -0.3, "PBEsol": 0.79}, "mean_from_the_free_atom_eV": {"r²SCAN": -3.42, "r²SCAN+rVV10": -3.75, "PBEsol": -3.76, "HSE06": -2.75, "DD-PBE0": -2.88}, "r²SCAN_lowest_sites": {"cell 1": {"charge_correction_in_that_eV": 2.2, "film's_bonds_changed": {"broken": {"Si–O": 1, "Ti–O": 2}, "made": {"Ti–O": 4}}, "neighbours_Å": "O 1.78, O 1.99, O 2.01, O 2.01, O 2.12, O 2.33", "guest's_Bader_charge_e": 1.82, "cell's_moment_μB": 4.0, "guest's_Hirshfeld_moment_μB": 3.57, "highest_filled_level": {"over_the_film's_valence_edge_eV": -1.2, "share_on_the_guest": 0.54}, "lowest_empty_level": {"over_the_film's_valence_edge_eV": 0.74, "share_on_the_guest": 0.54}, "atoms_within_3.6_Å_of_the_guest_xyz": "O -0.48 1.69 0.33; O 0.46 -1.82 -0.66; O -1.79 -0.53 -0.74; O 1.97 0.42 0.12; O 0.27 -0.22 2.09; O 0.74 0.86 -2.04; Si 2.25 1.04 -1.36; Ti -1.16 -2.11 -1.58; Ti 2.10 0.36 2.11; Si -1.83 2.16 1.11; Si -2.77 0.78 -1.18; Ti 1.18 -3.00 0.67; O -1.88 1.55 -2.26; Si -0.39 1.81 -2.79; O -3.06 1.66 0.15; O -1.92 1.39 2.55; Ti -0.99 0.11 3.38; O 2.33 -2.05 1.68"}, "cell 2": {"from_its_crystal_eV": -0.05, "charge_correction_in_that_eV": 1.97, "film's_bonds_changed": {"broken": {"Ti–O": 2}, "made": {"Ti–O": 5}}, "neighbours_Å": "O 1.77, O 1.86, O 1.92, O 2.11, O 2.27", "guest's_Bader_charge_e": 1.8, "cell's_moment_μB": 4.0, "guest's_Hirshfeld_moment_μB": 3.62, "highest_filled_level": {"over_the_film's_valence_edge_eV": -1.03, "share_on_the_guest": 0.37}, "lowest_empty_level": {"over_the_film's_valence_edge_eV": 1.33, "share_on_the_guest": 0.44}, "atoms_within_3.6_Å_of_the_guest_xyz": "O -0.13 -1.29 1.21; O -1.79 0.53 0.02; O 0.04 1.24 -1.46; O 2.02 0.53 -0.24; O 0.06 1.71 1.49; Si 1.68 1.27 -1.70; Ti -1.82 1.97 -1.25; Ti -1.74 1.61 1.78; Si -1.26 -1.60 2.32; O 2.05 -1.90 -1.56; Si 3.10 0.42 1.05; O -2.09 -0.19 2.66; Si 1.41 2.56 1.91; O 2.97 -1.08 1.53"}}}}, "charges_with_no_value": {"0": "In r²SCAN an electron lies in the film, away from the guest, in most or all of the cells.", "+1": "In r²SCAN an electron lies in the film, away from the guest, in most or all of the cells."}, "doubts": ["The cells are too small for a higher charge, which may be stabler.", "Some of these results are doubtful; see the notes after them."], "notes_on_the_results": {"doubts": ["At charge +2 in cell 1, the film ends 0.06 eV lower in r²SCAN once the guest is taken out again, and that gain isn't counted.", "At charge +3 in cell 1, the film ends 0.06 eV lower in r²SCAN once the guest is taken out again, and that gain isn't counted.", "At charge +3, the cells' sites rank quite differently in DD-PBE0 than in r²SCAN, so the mean there is probably too high, and its levels unsure."]}, "run_times": ["the guest's starting places, by geometry alone, 2 runs: 8 to 10 s each on 4 vCPUs (AMD EPYC 9755).", "relaxations with a learned potential, and not DFT, 16 runs (109 atoms): 4 to 25 s each on one shared H100.", "relaxations at each charge, in r²SCAN at the searches' cutoff, in our DFT code, 2 runs (109 atoms): 153 to 184 s each on one H100.", "relaxations at each charge, in r²SCAN at the searches' cutoff, in our DFT code, 4 runs (109 atoms): 706 to 995 s each on 4 vCPUs (AMD EPYC 9755).", "relaxations of the film with the guest taken out, in r²SCAN at the searches' cutoff, in our DFT code, 3 runs (108 atoms): 281 to 343 s each on 4 vCPUs (AMD EPYC 9755).", "single points in r²SCAN, with the search for lower states, in our DFT code, 2 runs (108 atoms): 164 to 168 s each on 8 vCPUs (AMD EPYC 9755).", "single points in r²SCAN, then r²SCAN+rVV10, then PBEsol, with the search for lower states, in our DFT code, 6 runs (108 to 109 atoms): 96 to 384 s each on 8 vCPUs (AMD EPYC, AMD EPYC 9755).", "single points in HSE06, then DD-PBE0, with the search for lower states, in our DFT code, 2 runs (108 atoms): 19 to 23 s each on one H200.", "single points in HSE06, then DD-PBE0, with the search for lower states, in our DFT code, 4 runs (109 atoms): 29 to 37 s each on one H100.", "the free atom in r²SCAN, in our DFT code (1 atoms): 28 s on 8 vCPUs (AMD EPYC).", "the free atom in r²SCAN+rVV10, in our DFT code (1 atoms): 37 s on 8 vCPUs (AMD EPYC).", "the free atom in PBEsol, in our DFT code (1 atoms): 21 s on 8 vCPUs (AMD EPYC).", "the free atom in HSE06, in our DFT code (1 atoms): 31 s on 8 vCPUs (AMD EPYC).", "the free atom in DD-PBE0, in our DFT code (1 atoms): 71 s on 8 vCPUs (AMD EPYC 9755).", "the guest's own crystal, relaxed in r²SCAN, in our DFT code (2 atoms): 22 s on 8 vCPUs (AMD EPYC).", "the guest's own crystal, relaxed in r²SCAN+rVV10, in our DFT code (2 atoms): 30 s on 8 vCPUs (AMD EPYC).", "the guest's own crystal, relaxed in PBEsol, in our DFT code (2 atoms): 14 s on 8 vCPUs (AMD EPYC)."]}